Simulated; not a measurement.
{"property": "how strain changes a hop's barrier", "host": "β-Ga2O3", "formula": "Ga2O3", "defect": "Sc on a site of Ga paired with a vacancy of Ga", "symbol": "Sc_Ga–v_Ga", "method": "Plane-wave PAW DFT, in a supercell of 170 sites with one k-point away from Γ, Gaussian smearing of 0.01 eV and no symmetry, at 0 K and without vibrations, dispersion or spin–orbit coupling. The starts are the lowest form and the highest saddle of the lowest path for long-range travel that a search with elastic bands had found in r²SCAN, without strain and with an older build. That path keeps the vacancy within 4.5 Å of the guest. r²SCAN relaxed the atoms to 0.005 eV/Å without strain, and to 0.01 at each strain of the series. The saddle, to twice those forces, came from a minimum-mode search that tested its curvature and order once but not its ends, and was mostly followed by relaxations across that mode and our own Newton steps along it. HSE06 and PBEsol each moved the atoms again, without strain. Each method has its own lattice and elastic constants, and its cutoff's middle is 570 eV in r²SCAN, 510 eV in HSE06 and 510 eV in PBEsol. Each relaxed cell was searched for lower electronic states. A strained one starts from the unstrained structure and magnetic order, so another form may come lower under strain. Dipoles come from the stress less the perfect supercell's, averaged over the defect's own symmetry. Charged formation energies have Kumagai and Oba's correction, with r²SCAN's static permittivity and its slope in the strain. Their dipoles take the band edge's own slope, in place of the program's estimated offset. A barrier is a plain difference of energies.", "known_error": "This kind missed its check against measurements. The main methods missed five measured migration volumes, all small, by 93% of their mean size on average. Only one was in a host with a gap, germanium, where r²SCAN has the right sign but over twice the size. No saddle's anisotropy was checked. A migration volume can depend on the supercell's size, mostly in oxides and Ge. In r²SCAN a larger supercell changed 13 of 77 migration volumes by over 10% and 0.5 Å³, with a median of 19% among those. Ten of them were among the 32 in oxides, and two among the five in Ge.", "definitions": "Strain and stress are positive in tension. The conventional cell's a lies along x and its b in the plane of x and y, and tensors are listed as xx, yy, zz, yz, xz and xy. The elastic dipole is minus the formation energy's slope in the strain, with the atoms' chemical potentials fixed. The relaxation volume is that energy's slope in the pressure, where 1 Å³ is 6.24 meV/GPa. It's the crystal's change of volume at a fixed number of sites. An atom's listed neighbours are only its nearest, and may leave out bonds that are over about a tenth longer. So these volumes and the series leave out the new site that a vacancy's atom may take elsewhere, which its formation volume and enthalpy would include. A charged defect's values depend on where its electrons go, and have the Fermi level tied to the valence band's top unless they name the conduction band. Where a strain splits either edge, dipoles and slopes take its mean. The barrier is the saddle's energy over the lowest form's, which needn't lie beside it, and leaves out the defect's formation. The migration dipole is the saddle's less the mean over the lowest form's orientations, and a positive migration volume means that pressure raises the barrier. Under biaxial strain the crystal is a film on the named plane with a free face, and under uniaxial stress a bar along the named direction with free sides, both by linear elasticity.", "notes": ["In HSE06 this pair's lowest form lies above its separated parts, so it isn't bound.", "In the search its energy depended noticeably on the supercell's size.", "Another saddle on the path lay within 0.15 eV of this one, and could become the highest under strain.", "Another form lay within 0.15 eV of the lowest, and could fall below it under strain.", "This charge needn't be the stable one at a given Fermi level.", "Without strain, one such path runs only along one line, or any equivalent one, and the search found none as low that spreads further."], "host_crystal": {"space_group": "C2/m", "a_b_c_Å": {"r²SCAN": [12.256, 3.04, 5.809], "HSE06": [12.279, 3.042, 5.808], "PBEsol": [12.279, 3.047, 5.81]}, "β_in_r²SCAN_degrees": 103.8, "volume_per_atom_Å3": {"r²SCAN": 10.51, "HSE06": 10.53, "PBEsol": 10.56}, "bulk_modulus_GPa": {"r²SCAN": 181, "HSE06": 181, "PBEsol": 168}, "elastic_constants_in_r²SCAN_GPa": {"C11": 243, "C12": 126, "C13": 138, "C15": -20, "C22": 355, "C23": 84, "C25": 13, "C33": 355, "C35": 9, "C44": 55, "C46": 19, "C55": 74, "C66": 99}, "band_gap_eV": {"r²SCAN": 3.02, "HSE06": 4.19, "PBEsol": 2.23}, "gap_under_pressure_meV_per_GPa": {"r²SCAN": 45.0, "HSE06": 46.3, "PBEsol": 45.6}}, "lowest_form": {"charge": -3, "net_spin_μB": 0, "structure_in_r²SCAN": {"point_group_within_0.1_Å": "2/m", "in_words": "One Sc lies between the sites, with 6 O at 2.06 to 2.10 Å and 4 Ga at 2.86 to 2.87 Å. A site of Ga, which in the perfect crystal has 4 neighbours at a mean 1.84 Å, is empty, with 4 O at 1.91 to 2.00 Å from its middle. A second has the same distances.", "nearest_atoms_Å": ["Sc 0.00 0.00 0.00", "O 0.27 1.52 -1.42", "O -0.27 -1.52 1.42", "O -0.27 1.53 1.41", "O 0.27 -1.53 -1.41", "O -1.92 0.01 -0.75", "O 1.92 -0.01 0.75", "O -2.81 -0.01 2.57", "O 2.81 0.01 -2.57", "Ga 1.58 1.53 1.83", "Ga -1.58 -1.53 -1.83", "Ga -1.57 1.54 -1.84", "Ga 1.57 -1.54 1.84"]}, "Bader_charges_and_volumes_in_r²SCAN": "Sc +2.10 e and 8.0 Å³; the perfect host's Ga +1.99 e and 7.7 Å³; the perfect host's O -1.33 e and 12.4 Å³", "elastic_dipole_eV": {"r²SCAN": [12.0, 2.5, 14.0, 0.0, 3.5, 0.0], "HSE06": [12.2, 2.6, 15.2, 0.0, 2.7, 0.0], "PBEsol": [11.2, 2.1, 12.6, 0.0, 3.1, 0.0]}, "relaxation_volume_Å3": {"r²SCAN": 8.8, "HSE06": 9.1, "PBEsol": 8.7}, "relaxation_volume_with_the_Fermi_level_at_the_conduction_band_Å3": {"r²SCAN": -12.9, "HSE06": -13.1, "PBEsol": -13.2}}, "saddle": {"charge": -3, "net_spin_μB": 0, "structure_in_r²SCAN": {"point_group_within_0.1_Å": "m", "in_words": "One Sc lies between the sites, with 2 O at 1.88 to 1.92 Å and 2 O at 2.10 Å. One O has 1 Ga at 1.79 Å and 1 Sc at 1.88 Å, and lies 0.59 Å from a site of O, which in the perfect crystal has 3 neighbours at a mean 1.91 Å. A site of Ga, which in the perfect crystal has 6 neighbours at a mean 2.00 Å, is empty, with 6 O at 2.03 to 2.37 Å from its middle. A site of Ga, which in the perfect crystal has 6 neighbours at a mean 2.00 Å, is empty, with 6 O at 2.04 to 2.37 Å from its middle. The host's other largest moves are O by 0.40 Å and Ga by 0.32 Å.", "nearest_atoms_Å": ["O -0.71 -0.01 1.12", "Sc 0.51 0.00 -0.31", "Ga 0.16 -0.01 2.67", "O 0.25 0.00 -2.21", "O 2.08 -1.36 0.01", "O 2.09 1.36 -0.01", "O -1.82 -1.47 -1.21", "O -1.82 1.47 -1.22", "O -0.46 3.16 0.82", "O -0.46 -3.17 0.85", "O 0.26 -3.21 -1.88", "O 0.26 3.22 -1.91", "Ga 3.31 0.00 0.32"]}, "Bader_charges_and_volumes_in_r²SCAN": "Sc +2.08 e and 9.6 Å³; O -1.29 e and 14.1 Å³", "elastic_dipole_eV": {"r²SCAN": [11.8, 5.8, 28.3, 0.0, -4.5, 0.0], "HSE06": [12.6, 6.7, 29.7, 0.0, -4.2, 0.0], "PBEsol": [10.9, 5.3, 25.9, 0.0, -4.4, 0.0]}, "relaxation_volume_Å3": {"r²SCAN": 12.7, "HSE06": 13.7, "PBEsol": 12.4}, "relaxation_volume_with_the_Fermi_level_at_the_conduction_band_Å3": {"r²SCAN": -8.9, "HSE06": -8.5, "PBEsol": -9.5}}, "agreement_of_the_methods": "Each of the defect's volumes and slopes has 3 methods. Of the 7 that aren't close to zero, they agree on every sign, and their range is a median 10% of the largest size.", "series_in_r²SCAN": {"hydrostatic_pressure": {"volume_change_%": [-1.5, 0.0, 1.5], "pressure_GPa": [2.8, 0.0, -2.63], "lowest_form": {"mean_distance_from_Sc_to_its_6_nearest_O_Å": [2.074, 2.081, 2.088], "mean_distance_from_an_empty_site_of_Ga_to_its_neighbours_Å": [1.928, 1.948, 1.968]}, "saddle": {"mean_distance_from_Sc_to_its_4_nearest_O_Å": [2.001, 2.003, 2.005], "mean_distance_from_an_empty_site_of_Ga_to_its_neighbours_less_any_that_has_left_its_site_Å": [2.179, 2.198, 2.217]}, "barrier_eV": [1.987, 1.923, 1.853]}, "biaxial_strain_on_(0 0 1)": {"strain_%": [-2.0, -1.0, 0.0, 1.0, 2.0], "stress_GPa": [-6.97, -3.54, 0.0, 3.55, 7.05], "volume_change_per_unit_strain": 1.37, "lowest_form": {"mean_distance_from_Sc_to_its_6_nearest_O_Å": [2.068, 2.074, 2.081, 2.089, 2.097], "mean_distance_from_an_empty_site_of_Ga_to_its_neighbours_Å": [1.918, 1.932, 1.948, 1.965, 1.983]}, "saddle": {"mean_distance_from_Sc_to_its_4_nearest_O_Å": [2.004, 2.003, 2.003, 2.002, 2.003], "mean_distance_from_an_empty_site_of_Ga_to_its_neighbours_less_any_that_has_left_its_site_Å": [2.16, 2.178, 2.198, 2.218, 2.239]}, "barrier_eV": [1.733, 1.842, 1.923, 1.987, 2.037]}, "uniaxial_stress_along_[1 0 0]": {"strain_%": [-1.0, 0.0, 1.0], "stress_GPa": [-1.54, 0.0, 1.56], "volume_change_per_unit_strain": 0.38, "lowest_form": {"mean_distance_from_Sc_to_its_6_nearest_O_Å": [2.081, 2.081, 2.081], "mean_distance_from_an_empty_site_of_Ga_to_its_neighbours_Å": [1.944, 1.948, 1.952]}, "saddle": {"mean_distance_from_Sc_to_its_4_nearest_O_Å": [2.004, 2.003, 2.002], "mean_distance_from_an_empty_site_of_Ga_to_its_neighbours_less_any_that_has_left_its_site_Å": [2.194, 2.198, 2.202]}, "barrier_eV": [1.833, 1.923, 2.007]}}, "run_times": ["r²SCAN relaxation and search for lower states of the perfect supercell, in the DFT code (170 atoms): 139 s on 8 vCPUs (AMD EPYC).", "r²SCAN relaxation and search for lower states, in the DFT code (169 atoms): 412 s on 8 vCPUs (Intel Xeon).", "r²SCAN relaxations and searches for lower states under strain of the perfect supercell, in the DFT code, 3 runs (170 atoms): 254 to 506 s each on 8 vCPUs (AMD EPYC).", "r²SCAN relaxations and searches for lower states under strain, in the DFT code (169 atoms): 2,363 s on 8 vCPUs (Intel Xeon).", "r²SCAN saddle search and search for lower states, in the DFT code (169 atoms): 784 s on 8 vCPUs (AMD EPYC).", "r²SCAN saddle searches and searches for lower states under strain, in the DFT code (169 atoms): 1,680 s on 8 vCPUs (AMD EPYC).", "HSE06 relaxation and search for lower states of the perfect supercell, in the DFT code (170 atoms): 29 s on one H200.", "HSE06 relaxation and search for lower states, in the DFT code (169 atoms): 29 s on one H100.", "HSE06 saddle search and search for lower states, in the DFT code (169 atoms): 33 s on one H100.", "PBEsol relaxation and search for lower states of the perfect supercell, in the DFT code (170 atoms): 99 s on 8 vCPUs (AMD EPYC).", "PBEsol relaxation and search for lower states, in the DFT code (169 atoms): 146 s on 8 vCPUs (AMD EPYC).", "PBEsol saddle search and search for lower states, in the DFT code (169 atoms): 144 s on 8 vCPUs (AMD EPYC)."]}